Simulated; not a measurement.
{"formula": "Sr6MgRu2O12", "space_group": "C2/m", "property": "electronic permittivity and Born charges", "method": {"name": "HSE06 perturbation theory, with the ions held, on the structure from r²SCAN, in its magnetic order", "program": "dft", "known_error": "In our tests of HSE06 on 15 magnetic insulators, beside four in which it gave no value or didn't finish, the electronic permittivity was typically 6% from the measured one, and no crystal's mean error was much over 10%, except in two compounds of Eu, whose values were 20 and 51% too high, but no tested crystal had a moment on a 4d or 5d metal."}, "notes": ["The indices and the reflectance, at normal incidence, hold well below the gap and above the vibrations, and the polarisability is by Clausius and Mossotti's relation. A single permittivity is a mean over directions, and the single index and the reflectance follow from the mean electronic permittivity. The principal indices are listed lowest first, and the birefringence is their spread.", "Tensors have x along a and y in the plane of a and b, and a Born tensor is that of the atom at its site's listed position, with a row for each direction of the field. An element's sites are numbered in the structure's order.", "The structure's stability wasn't tested in HSE06.", "The remaining notes are on the crystal's structure and ground state.", "r²SCAN can choose the wrong magnetic order, or give one to a crystal that really has none."], "caution": "Some of these results are doubtful; see the notes after them.", "values": {"electronic_permittivity": 4.65, "refractive_index": 2.16, "principal_refractive_indices": [2.084, 2.185, 2.196], "birefringence": 0.112, "reflectance_below_the_gap": 0.134, "electronic_polarisability_Å3_per_formula_unit": 37.8, "electronic_permittivity_tensor": [[4.77, 0, -0.01], [0, 4.82, 0], [-0.01, 0, 4.34]], "born_charges_e": [{"site": "Sr1", "mean": 2.37, "tensor": [[2.08, 0, 0.37], [0, 2.47, 0], [0.22, 0, 2.55]]}, {"site": "Sr2", "mean": 2.52, "tensor": [[2.15, 0, -0.45], [0, 2.61, 0], [-0.26, 0, 2.79]]}, {"site": "Sr3", "mean": 2.62, "tensor": [[2.98, 0, 0.05], [0, 2.05, 0], [0.03, 0, 2.82]]}, {"site": "Mg", "mean": 2.88, "tensor": [[3.47, 0, 0.05], [0, 3.2, 0], [0.01, 0, 1.99]]}, {"site": "Ru", "mean": 6.0, "tensor": [[6.2, 0, -0.06], [0, 6.76, 0], [-0.06, 0, 5.05]]}, {"site": "O1", "mean": -2.76, "tensor": [[-3.28, 1.98, 0.02], [2.45, -3.86, 0.01], [0.01, 0.01, -1.13]]}, {"site": "O2", "mean": -2.59, "tensor": [[-2.71, 0, -0.03], [0, -2.46, 0], [-0.02, 0, -2.61]]}, {"site": "O3", "mean": -2.43, "tensor": [[-1.69, 0, 0.2], [0, -1.77, 0], [0.07, 0, -3.82]]}, {"site": "O4", "mean": -2.41, "tensor": [[-1.67, 0, -0.13], [0, -1.78, 0], [-0.03, 0, -3.79]]}, {"site": "O5", "mean": -2.38, "tensor": [[-2.9, -1.1, -0.01], [-1.0, -2.8, 0.02], [0.01, 0.02, -1.43]]}]}, "structure": {"cell": {"a": 16.541, "b": 5.516, "c": 6.903, "beta": 113.54}, "sites": [["Sr", "4i", 0.1128, 0, 0.7081], ["Sr", "4i", 0.2084, 0, 0.2913], ["Sr", "4i", 0.4512, 0, 0.7107], ["Mg", "2a", 0, 0, 0], ["Ru", "4i", 0.334, 0, 0.001], ["O", "4e", 0.25, 0.25, 0], ["O", "4i", 0.057, 0, 0.3317], ["O", "4i", 0.281, 0, 0.6839], ["O", "4i", 0.3853, 0, 0.315], ["O", "8j", 0.086, 0.2585, -0.0002]], "relaxed_in": "r²SCAN", "starting_structure": "a guess, made by putting other elements into another crystal's structure, and relaxing or resizing it with learned potentials"}, "ground_state": {"method": "r²SCAN", "program": "dft", "energy_above_hull_meV_per_atom": 0, "magnetic_order": "antiferromagnetic"}, "notes_on_the_results": {"notes": ["Where the gap without exact exchange is narrow or closed, as it is here, HSE06's electronic permittivity can be far off.", "The remaining notes are on the crystal's structure and ground state.", "Without a U, the gap in r²SCAN of a compound with moments on an open d shell can be several times too narrow.", "The ground state leaves out spin–orbit coupling, which is strong on Ru, and can change or remove the moments, and with them the order and any gap."]}, "run_times": {"this_property": ["HSE06 single point (21 atoms, 16 k-points, spin-polarised): 49 s on 16 vCPUs (AMD EPYC).", "HSE06 DFPT permittivity and Born charges with their ground state (21 atoms, 16 k-points, further k-points of its own for the field's response, spin-polarised): 7.7 min on 32 vCPUs (Intel Xeon).", "Together these used 4.3 vCPU-hours."]}}